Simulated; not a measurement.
{"step": "cyclo[C(CHC)CHCHCHCHCH]* + O* → cyclo[C(CC)CHCHCHCHCH]* + OH*", "face": "Mo(111)", "about": "Part of a network of reactions for the thermal atomic layer deposition of Mo on itself. The slab was cut from the crystal at rev-vdW-DF2's lattice (a = 3.149 Å), and is 9.7 Å thick, with its lowest 50% of atoms held. In rev-vdW-DF2 its surface energy is 8% above that of the lowest face that was tried, (110). In rev-vdW-DF2's tests of this slab with Cl, CO and an adatom, a finer k-mesh than the energies' moved an energy of adsorption by up to 0.03 eV (1.5%), a wider cell (where the site was the same) by 0.010 eV (0.6%), and more held layers by 0.06 eV (3.7%), where the percentages are of those energies' mean size.", "method": "Plane-wave PAW DFT in our DFT code. rev-vdW-DF2 made the structures and vibrations, from starts that learned potentials proposed, and r²SCAN+rVV10, optB88-vdW and RPBE are single points on those structures. optB88-vdW is close kin to rev-vdW-DF2, so their agreement shows little, and RPBE has no dispersion, so it binds large fragments too weakly. A star marks what is adsorbed. Each fragment is alone in its cell on a clean face, where a film that grows is crowded and rough. Energies are electronic, with no zero-point energy unless they say so. The slab is Mo84, with its lowest 42 atoms held, in a cell of 1.20 nm² by 25 Å, with a dipole correction. Its k-mesh is 2×2 shifted for structures and 3×3 shifted for energies, which are extrapolated from a Gaussian smearing of 0.2 eV. Each energy had a search for lower electronic states. rev-vdW-DF2's also tested for a magnet, and the other methods have spin only where it found one. Wavenumbers are with the slab held still, so by the reduced mass the stretch of a bond to one of its atoms is too low, by up to about half where that atom is much the lighter. Reactants and products are each at their lowest found, and apart, from runs that aren't among those timed here. Atoms count as bonded within 1.22 times the sum of their covalent radii plus 0.1 Å, and hollows of different stacking aren't told apart.", "search": "The learned potential PET-MAD began 18 scans and 40 guesses with the bonds half made, and refined the lowest, which it also tried at 24 other places. Another learned potential climbed from 32 copies of the lowest tops. DFT tried 4 of the lowest paths, and a lower one may exist. Moves between sites and conformers are taken to be faster than the step. One calculator jumped between all these structures, which is the likely cause of any warning on its trajectory's energy.", "known_errors": ["Against 15 barriers of small molecules on Ru, Rh, Ir and NiAl, derived from measurements (three are those of functionals that match molecular beams, one of them RPBE), the mean absolute error was 0.41 eV (46% of the mean size) in rev-vdW-DF2, 0.50 (55%) in r²SCAN+rVV10, 0.35 (39%) in optB88-vdW and 0.16 (18%) in RPBE. On average rev-vdW-DF2 put the 7 from the gas 0.56 eV (77%) too low, the 5 splittings on the surface 0.29 eV (31%) too low and the 3 recombinations 0.28 eV (22%) too high. In rev-vdW-DF2, 29 differences between them of over 0.2 eV (0.87 on average) were 58% off, and 86% had the right sign. So rev-vdW-DF2 missed our pass mark (0.2 eV and 25%, with differences under 50% off and 85% right in sign). RPBE met it. Trends between faces are barely tested. No measured case had a halogen, a precursor or a large ligand, or was on Mo or a silicide.", "A random 162 steps were searched again on PET-MAD alone, about three times as hard and from another seed. In rev-vdW-DF2 its top was over 0.1 eV lower (about 14% of a typical barrier) in 24, and that much higher in 11. Only 10 of the lower ones were converged saddles that lead to the products, and those were at most 0.5 eV lower.", "As a test of the program alone, VASP made r²SCAN+rVV10 single points on the same structures for 1099 steps of smaller fragments without spin. Its barriers differed from our DFT code's by a mean 0.004 eV (0.6% of their mean size), and by at most 0.03."], "outcome": "The top is a saddle that was converged on DFT's forces, with a negative curvature along its mode. DFT relaxations from its two sides gave the structures before and after it. Those could stop at 0.05 eV/Å, so either may be a shelf and no true minimum.", "top_above_the_reactants_eV": {"rev-vdW-DF2": 1.55, "r²SCAN+rVV10": 1.51, "optB88-vdW": 1.63, "RPBE": 1.54, "range": "0.12 eV, 8% of their mean size (0.12 eV without RPBE)"}, "reaction_energy_eV": {"rev-vdW-DF2": 0.5, "r²SCAN+rVV10": 0.41, "optB88-vdW": 0.55, "RPBE": 0.36, "range": "0.19 eV, 42% of their mean size (0.14 eV without RPBE)", "signs": "agree"}, "rates": {"about": "By transition-state theory, at kT/h over the highest in free energy of the top and the two sides, with no tunnelling, diffusion or count of equivalent paths. Where two fragments meet, a constant is per site, and is to be multiplied by both coverages. The adsorbate's atoms vibrate harmonically on a rigid slab, with imaginary modes and those under 50 cm⁻¹ raised to that, which understates the entropy of what is loosely bound.", "°C": [200, 300, 400], "forward": {"rev-vdW-DF2_zero_point_change_to_the_top_eV": -0.23, "rev-vdW-DF2_prefactor_over_the_top_at_300_°C_per_s": "2.2e+13", "log10_rate_constant_per_s": {"rev-vdW-DF2": [-0.8, 1.7, 3.5], "r²SCAN+rVV10": [-0.4, 2.1, 3.8], "optB88-vdW": [-1.7, 1.0, 2.9], "RPBE": [-0.7, 1.8, 3.6], "range": [1.3, 1.1, 0.9], "range_without_RPBE": [1.3, 1.1, 0.9]}}, "backward": {"rev-vdW-DF2_zero_point_change_to_the_top_eV": -0.21, "rev-vdW-DF2_prefactor_over_the_top_at_300_°C_per_s": "6.4e+12", "log10_rate_constant_per_s": {"rev-vdW-DF2": [3.9, 5.5, 6.6], "r²SCAN+rVV10": [3.3, 5.0, 6.2], "optB88-vdW": [3.5, 5.1, 6.3], "RPBE": [2.4, 4.2, 5.6], "range": [1.5, 1.3, 1.0], "range_without_RPBE": [0.6, 0.5, 0.4]}}}, "in_rev-vdW-DF2": {"apart": {"cyclo[C(CHC)CHCHCHCHCH]*": "C to 4 Mo; C to 1 Mo (×7)", "O*": "O to 4 Mo", "cyclo[C(CC)CHCHCHCHCH]*": "C to 4 Mo; C to 3 Mo; C to 1 Mo (×6)", "OH*": "O to 2 Mo"}, "along_the_path": {"before": {"eV_against_the_top_on_the_structures_mesh": -1.08, "parting_C2–H3_Å": 1.11, "forming_H3–O15_Å": 2.39, "bonded": "C to 4 Mo; C to 1 Mo (×4); C to 2 Mo (×2); H to 1 Mo; O to 2 Mo"}, "top": {"eV_against_the_top_on_the_structures_mesh": 0.0, "parting_C2–H3_Å": 1.52, "forming_H3–O15_Å": 1.29, "bonded": "C to 4 Mo (×2); H to 1 Mo (×2); C to 1 Mo (×2); C to 2 Mo (×2); O to 2 Mo"}, "after": {"eV_against_the_top_on_the_structures_mesh": -1.02, "parting_C2–H3_Å": 3.19, "forming_H3–O15_Å": 0.98, "bonded": "C to 4 Mo; C to 3 Mo; C to 1 Mo (×3); C to 2 Mo (×2); O to 2 Mo"}}, "at_the_top": {"bonds_to_the_slab_Å": {"C1–Mo(s)": [2.11, 2.21, 2.22, 2.23], "C2–Mo(s)": [2.49, 2.64, 2.66, 2.67], "H3–Mo(s)": [2.13], "C4–Mo(s)": [2.34], "C5–Mo(s)": [2.26, 2.41], "H6–Mo(s)": [2.13], "C7–Mo(s)": [2.46, 2.47], "C13–Mo(s)": [2.25], "O15–Mo(s)": [2.06, 2.07]}, "own_bonds_Å": {"C1–C2": 1.44, "C2–C4": 1.46, "C4–C5": 1.49, "C5–C7": 1.48, "C7–C9": 1.43, "C9–C11": 1.4, "C4–C13": 1.43, "C11–C13": 1.43}, "bader_charge_e": -2.85, "bader_charges_e": {"C1": -0.92, "C2": -0.43, "C4": -0.1, "C5": -0.29, "C7": -0.24, "C9": -0.06, "C11": -0.05, "C13": -0.19, "O15": -1.1}, "work_function_eV": {"clean": 4.27, "with_it": 4.06}, "d_band_centre_of_the_bonded_atoms_when_clean_eV": -0.15, "largest_move_of_a_slab_atom_Å": 0.17, "wavenumbers_cm-1": "1620i 74 119 161 181 224 248 278 335 356 414 446 451 502 510 515 561 604 629 676 739 763 780 858 869 928 964 1017 1026 1064 1079 1127 1156 1216 1254 1297 1325 1362 1419 1446 2604 2918 3038 3052 3096", "structure_Å": "C1 0.00 0.00 0.47; C2 0.05 1.31 1.07; H3 1.17 2.29 1.40; C4 -1.19 1.73 1.70; C5 -2.38 0.84 1.51; H6 -2.27 -0.17 2.00; C7 -3.71 1.43 1.75; H8 -4.50 0.71 2.01; C9 -3.81 2.75 2.31; H10 -4.79 3.12 2.63; C11 -2.68 3.54 2.53; H12 -2.78 4.52 2.98; C13 -1.37 3.02 2.30; H14 -0.49 3.58 2.64; O15 1.87 3.36 1.28; Mo(s) -0.39 0.92 -1.52; Mo(s) 0.53 -1.68 -0.69; Mo(s) 2.13 0.38 0.06; Mo(s) -1.93 -1.05 0.09; Mo(s) 1.29 2.89 -0.64; Mo(s) -1.24 3.43 0.08; Mo(s) -2.99 1.37 -0.60; Mo(s) -5.46 1.89 0.08; Mo(s) 2.96 4.67 0.11"}}, "run_times": ["a search for a fragment's poses with the learned potential PET-MAD (98 atoms): 796 s on 16 vCPUs (Intel Xeon).", "a search for a step's saddles with the learned potential PET-MAD (99 atoms): 2,112 s on 16 vCPUs (Intel Xeon).", "rev-vdW-DF2 search for a saddle and its ends in our DFT code, with the learned potential PET-MAD choosing the steps, 2 runs (99 atoms): 1,368 to 2,538 s each on 16 vCPUs (AMD EPYC, Intel Xeon).", "rev-vdW-DF2 relaxation of a slab in our DFT code (84 atoms): 71 s on 16 vCPUs (Intel Xeon).", "rev-vdW-DF2 single point on a slab in our DFT code, with a search for lower electronic states, 3 runs (84 to 99 atoms): 55 to 929 s each on 16 vCPUs (AMD EPYC, Intel Xeon).", "r²SCAN+rVV10 single point on a slab in our DFT code, with a search for lower electronic states, 2 runs (84 to 99 atoms): 183 to 203 s each on 16 vCPUs (AMD EPYC).", "optB88-vdW single point on a slab in our DFT code, with a search for lower electronic states, 2 runs (84 to 99 atoms): 81 to 122 s each on 16 vCPUs (Intel Xeon).", "RPBE single point on a slab in our DFT code, with a search for lower electronic states, 2 runs (84 to 99 atoms): 168 to 204 s each on 16 vCPUs (Intel Xeon).", "searches for saddles and their ends with a learned potential, and not DFT (99 atoms): 27 s on one shared H100.", "rev-vdW-DF2 force constants of an adsorbate by finite differences in our DFT code, 3 runs (99 atoms): 838 to 1,978 s each on 16 vCPUs (Intel Xeon)."]}